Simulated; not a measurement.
{"formula": "LiRu2B2", "space_group": "P4/mbm", "property": "relaxed structure and formation energy", "method": {"name": "r²SCAN", "program": "dft", "known_error": "On alloys and other crystals with few anions or none in our tests, it missed measured formation enthalpies by 0.05 eV per atom and volumes by 1.5% on average. Its competing phases and elements may have used any of our builds. Put on one zero, their energies agreed within 0.13 meV per atom in nine of ten, but about one magnetic run in fifty ended in another state."}, "notes": ["A learned potential took the relaxation's first steps, and DFT finished it. No distortion of lower symmetry was looked for, except any that an order of spins or orbitals brings, so the crystal may be unstable against one.", "The hull is built from a list of measured and predicted phases of these elements, in the same method. Most of those were relaxed by a learned potential and then loosely by DFT, which in a few left the potential's cell as it was.", "In our tests the cohesive energies of 22 transition metals missed by 0.4 eV per atom on average, and a compound carries its elements' errors in proportion.", "The states at the Fermi level are averaged over about 0.1 eV.", "The formation energy is relative to bcc Li, hcp Ru and α-rhombohedral B.", "Our list of phases has no other structure of this formula, so none was compared."], "values": {"formation_energy_eV_per_atom": -0.36, "energy_above_hull_meV_per_atom": 0, "cohesive_energy_eV_per_atom": 5.67, "band_gap_eV": 0.0, "states_at_fermi_level_per_eV_per_atom": 0.41, "unenhanced_sommerfeld_coefficient_mJ_per_K2_per_mol_of_atoms": 0.96, "density_g_per_cm3": 8.01, "volume_Å3_per_atom": 9.57, "magnetic_order": "none", "dimensions_of_bonding": 3, "is_polar": false, "nearest_neighbours_Å": {"B–B": 1.93, "Ru–B": 2.22, "Li–B": 2.31}, "neighbours": {"Li": "4 B at 2.31 Å, 8 Ru at 2.58 Å and 2 Li at 2.87 Å", "Ru": "6 B (4 at 2.22 and 2 at 2.24 Å), 4 Li at 2.58 Å and 7 Ru (1 at 2.79, 2 at 2.87 and 4 at 3.03 Å)", "B": "1 B at 1.93 Å, 6 Ru (4 at 2.22 and 2 at 2.24 Å) and 2 Li at 2.31 Å"}, "lowest_mixture_of_other_formulas": [{"formula": "RuB", "space_group": "P-6m2", "share_of_atoms": 0.8, "formation_energy_eV_per_atom": -0.356, "structure_is_by_analogy": true}, {"formula": "Li", "share_of_atoms": 0.2}], "energy_above_that_mixture_meV_per_atom": -75}, "structure": {"cell": {"a": 5.774, "c": 2.87}, "sites": [["Li", "2a", 0, 0, 0], ["Ru", "4h", 0.1708, 0.6708, 0.5], ["B", "4g", 0.3816, 0.8816, 0]], "relaxed_in": "r²SCAN", "before_relaxation": {"source": "a calculated one from the Open Quantum Materials Database", "space_group": "P4/mbm", "cell": {"a": 5.818, "c": 2.881}, "sites": [["Li", "2a", 0, 0, 0], ["Ru", "4h", 0.1706, 0.6706, 0.5], ["B", "4g", 0.3814, 0.8814, 0]]}}, "notes_on_the_results": {"notes": ["The relaxed crystal is itself among the listed phases, one from OQMD.", "No lower state came from starting with parallel or opposed spins."]}, "run_times": {"relaxation_and_ground_state": ["The learned potential PET-MAD, first guess at the structure, which DFT may not use (10 atoms): 11 s on 4 vCPUs (AMD EPYC).", "r²SCAN single point, 11 runs: from 5 s (10 atoms, 90 k-points, spin-polarised) to 26 s (20 atoms, 192 k-points, spin-polarised, light settings) on 4 vCPUs, summing to 2.1 min.", "r²SCAN single point (20 atoms, 192 k-points, spin-polarised, light settings): 6 s on 16 vCPUs (Intel Xeon 6975P-C).", "r²SCAN relaxation (10 atoms, 400 k-points, 7 steps): 11 s on 4 vCPUs (Intel Xeon 6975P-C).", "r²SCAN single point with band energies (10 atoms, 448 k-points, bands at 215 k-points): 8 s on 16 vCPUs (AMD EPYC).", "Together these used 14 vCPU-minutes."]}}